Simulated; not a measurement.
{"formula": "C15H14O4S", "space_group": "P-1", "property": "refractive index and optical absorption", "method": {"name": "r²SCAN+rVV10 by independent particles, moved to HSE06's gap, without excitons, local fields, phonons or spin–orbit coupling", "program": "dft", "known_error": "In our tests on three crystals of molecules or rare-gas atoms the refractive index was 6 to 9% too high, partly because their relaxed cells are denser than the measured ones."}, "notes": ["Local fields, which are strong in a molecule or a molecular ion, would lower the index most along its bonds, and can halve the birefringence, though they hardly changed a carbonate's.", "The onsets rest on HSE06's gap, which is too narrow in such crystals, and leave out excitons, which lower a real edge and so take back much of that error, or reverse it. In our two tests, that gap lay 0.3 and 0.4 eV above the measured edge of absorption.", "Coordinates of k are in the reciprocal axes of the conventional cell.", "The remaining notes are on the crystal's structure and ground state.", "In a crystal of molecules, the gap in r²SCAN+rVV10 was typically 35 to 45% narrower than by G₀W₀ in our tests."], "structure": {"cell": {"a": 6.921, "b": 9.268, "c": 10.651, "alpha": 101.25, "beta": 105.91, "gamma": 93.4}, "sites": [["C", "2i", 0.0466, 0.1767, 0.3966], ["C", "2i", 0.0478, 0.0827, 0.6952], ["C", "2i", 0.1026, 0.0367, 0.3593], ["C", "2i", 0.1552, 0.8001, 0.6201], ["C", "2i", 0.2223, 0.442, 0.3533], ["C", "2i", 0.2501, 0.0615, 0.7128], ["C", "2i", 0.2393, 0.9205, -0.0094], ["C", "2i", 0.2554, 0.4632, 0.8989], ["C", "2i", 0.2548, 0.6164, 0.9271], ["C", "2i", 0.2597, 0.3834, 0.9961], ["C", "2i", 0.2586, 0.6904, 0.0554], ["C", "2i", 0.2648, 0.4576, 0.125], ["C", "2i", 0.2639, 0.3678, 0.2251], ["C", "2i", 0.2658, 0.6108, 0.1547], ["C", "2i", 0.3041, 0.9206, 0.676], ["H", "2i", 0.0066, 0.1927, 0.7239], ["H", "2i", 0.0729, 0.4811, 0.3341], ["H", "2i", 0.0971, 0.8841, 0.9105], ["H", "2i", 0.1951, 0.6899, 0.5897], ["H", "2i", 0.2605, 0.0222, 0.3737], ["H", "2i", 0.2533, 0.4082, 0.7989], ["H", "2i", 0.2434, 0.0353, 0.0399], ["H", "2i", 0.2532, 0.6766, 0.8494], ["H", "2i", 0.258, 0.2642, 0.9747], ["H", "2i", 0.273, 0.6716, 0.2541], ["H", "2i", 0.3335, 0.539, 0.4073], ["H", "2i", 0.3672, 0.1552, 0.7548], ["H", "2i", 0.366, 0.9079, 0.9483], ["H", "2i", 0.4612, 0.9032, 0.6903], ["O", "2i", 0.1814, 0.4194, 0.5819], ["O", "2i", 0.2552, 0.8382, 0.0925], ["O", "2i", 0.2898, 0.2372, 0.2048], ["O", "2i", 0.4324, 0.2753, 0.502], ["S", "2i", 0.2362, 0.3287, 0.4725]], "relaxed_in": "r²SCAN+rVV10", "starting_structure": "a measured one from the Crystallography Open Database"}, "values": {"refractive_index_at_long_wavelengths": 1.78, "electronic_permittivity": 3.15, "refractive_index_at_589_nm": 1.83, "refractive_index_at_589_nm_by_polarisation": {"nearly perpendicular to the bc plane": 1.72, "at 9° from c": 1.8, "nearly perpendicular to the ac plane": 1.96}, "birefringence_at_long_wavelengths": 0.217, "birefringence_at_589_nm": 0.246, "abbe_number": 18, "onset_of_direct_absorption_at_1_per_μm_eV": 3.16, "onset_above_band_gap_eV": 0.09, "onset_of_direct_absorption_at_10_per_μm_eV": 3.56, "direct_absorption_at_589_nm_per_μm": 0, "efficiency_of_an_ideal_solar_cell_0.5_μm_thick_by_direct_absorption_percent": 2.7}, "ground_state": {"method": "r²SCAN+rVV10", "program": "dft", "energy_above_hull_meV_per_atom": 228, "magnetic_order": "none"}, "notes_on_the_results": {"notes": ["Every transition is moved up by 0.79 eV, which makes the least direct gap 3.14 eV, as in HSE06. The band gap in HSE06 is 3.07 eV, and without phonons nothing is absorbed between the two.", "The transition across r²SCAN+rVV10's least direct gap, at the zone-boundary point k = (0, 0.5, −0.5), is forbidden or nearly so: its Kane energy 2|p|²/m is under 0.01 eV. The first transition at that point whose mean Kane energy is 1 eV or more lies 2.38 eV higher.", "Some polarisation reaches 1 per μm at 3.14 eV, and at 4.74 eV all of them do, a spread of 1.60 eV. The first polarisation lies at 32° from c and the last at 41° from a, 84° apart. In between, the strongest absorption falls back to 1.1 per μm, at 4.50 eV.", "Up to 10 eV, the mean ε₂, smoothed by 0.1 eV, has 5 peaks, of which the lowest in energy and the most prominent are 0.68 at 3.6 eV, 2.2 at 4.9 eV, 4.4 at 5.6 eV and 4.2 at 6.5 eV.", "Sunlight (AM1.5G) offers 1.5 mA/cm² above the band gap of 3.07 eV, of which a film 500 nm thick on a mirror, with no reflection at its front, absorbs 1.1 by direct transitions. With only the radiative loss of a perfect absorber with that gap, a film's efficiency would be 2.7%.", "The remaining notes are on the crystal's structure and ground state.", "Its volume ends 8% smaller than in the measured structure from which it began. The calculation leaves out thermal and zero-point expansion."]}, "run_times": {"this_property": ["HSE06 single point with band energies (68 atoms, 16 k-points, bands at 4 k-points): 45 s on 32 vCPUs (Intel Xeon).", "r²SCAN+rVV10 single point with independent-particle optics (68 atoms, 36 k-points, 263 bands, k·p interpolation between the k-points): 2.3 min on 16 vCPUs (Intel Xeon).", "r²SCAN+rVV10 single point with independent-particle optics (68 atoms, 36 k-points, 1 k-point for the optics, 87 empty bands): 34 s on 16 vCPUs (AMD EPYC).", "Together these used 70 vCPU-minutes."]}}